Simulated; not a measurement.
{"formula": "InAl11O17", "space_group": "P6_3/mmc", "property": "lattice thermal conductivity", "of": {"temperature_K": 300}, "method": {"name": "the phonons' Boltzmann equation with three-phonon, four-phonon and isotope scattering, and wave-like tunnelling between branches, on forces from r²SCAN", "program": "The DFT code, phono3py 4.13 and FourPhonon 1.3, with our own scripts for the force constants", "known_error": "In our test of r²SCAN near 300 K on 44 crystals that are bonded in three dimensions, it lay typically 13% above single crystals' measured values and 50% above polycrystals', and one in ten was off by a factor of 2."}, "notes": ["The crystal is taken as perfectly ordered, and any mixing of its elements on one kind of site, as in a solid solution, would usually lower the conductivity, and greatly if their masses differ widely.", "The conductivity is a mean over directions, for the perfect lattice as it is at 0 K, whether or not that survives to this temperature.", "The force constants were fitted to the forces in 26 randomly displaced supercells, with Born charges found by perturbation theory with r²SCAN.", "The strongest bonds set the cubic forces' share, which says little of a loosely held atom.", "The carriers' medians are weighted by the heat that each mode carries, and that of the free path needn't be the product of the other two. These medians follow whichever modes still carry the heat, so more scattering can raise them.", "The carriers' speed along a direction is only its part that way, and the figures that name no direction are of the mean.", "Branches are counted from the lowest at each wavevector.", "The phonons' mesh has 75 wavevectors, and a listed mode's share of the heat is that of all its equivalent wavevectors together. The modes nearest Γ also stand for the longer waves that the mesh misses, so their shares, and those of the lowest frequencies, depend on the mesh.", "Tunnelling between branches is in the conductivity, and is left out of the shares of the heat and of the medians.", "The grains' walls are taken to scatter every phonon. The values by axis within one grain have the bulk crystal's tunnelling.", "An element's sites are numbered in the order in which the structure lists them.", "Wavevectors q are in the reciprocal axes of the conventional cell.", "The remaining notes are on the crystal's structure and ground state.", "The gap in r²SCAN is typically 20 to 30% too narrow, by our tests."], "values": {"conductivity_W_per_m_K": 6.6, "conductivity_by_axis_W_per_m_K": {"a": 8.0, "b": 8.0, "c": 3.8}, "isotopically_pure_conductivity_W_per_m_K": 6.8, "conductivity_in_100_nm_grains_W_per_m_K": 5.5, "conductivity_by_axis_within_one_100_nm_grain_W_per_m_K": {"a": 6.8, "b": 6.8, "c": 2.9}, "frequency_below_which_heat_is_carried_in_100_nm_grains_cm-1": {"50%": 160, "90%": 353}, "percent_of_heat_by_the_lowest_three_branches_in_100_nm_grains": 2, "lattice_thermal_diffusivity_mm2_per_s": 2.6, "isochoric_heat_capacity_MJ_per_m3_K": 2.53, "heat_carriers": {"median_free_path_nm": 19, "median_speed_km_per_s": 4.9, "median_lifetime_ps": 4.0, "percent_of_heat_capacity_that_carries_half_the_heat": 1.3}, "heat_carriers_along_the_best_direction": {"median_speed_km_per_s": 3.6, "median_lifetime_ps": 4.0, "percent_of_heat_capacity_that_carries_half_the_heat": 0.97}, "heat_carriers_along_the_worst_direction": {"median_speed_km_per_s": 2.4, "median_lifetime_ps": 4.7, "percent_of_heat_capacity_that_carries_half_the_heat": 0.29}, "frequency_below_which_heat_is_carried_cm-1": {"50%": 144, "90%": 326}, "percent_of_heat_by_frequency_cm-1": {"0 to 50": 10, "50 to 100": 12, "100 to 150": 34, "150 to 200": 18, "200 to 250": 9, "250 to 300": 7, "300 to 350": 3, "350 to 400": 3, "400 to 450": 2, "over 450": 4}, "percent_of_heat_by_branch": {"1": 1, "2": 1, "3": 2, "4": 2, "5": 0, "6": 1, "7 to 174": 94}, "modes_that_carry_the_most_heat": [{"branch": 13, "at": "q = (1/5, 0, 1/3)", "equivalent_wavevectors": 12, "frequency_cm-1": 140, "speed_km_per_s": 7.3, "lifetime_ps": 4.0, "percent_of_heat": 8.2}, {"branch": 14, "at": "q = (1/5, 0, 1/3)", "equivalent_wavevectors": 12, "frequency_cm-1": 145, "speed_km_per_s": 8.5, "lifetime_ps": 4.7, "percent_of_heat": 6.8}, {"branch": 13, "at": "q = (1/5, 0, 0)", "equivalent_wavevectors": 6, "frequency_cm-1": 139, "speed_km_per_s": 7.9, "lifetime_ps": 4.5, "percent_of_heat": 6.1}, {"branch": 8, "at": "q = (1/5, 0, 1/3)", "equivalent_wavevectors": 12, "frequency_cm-1": 82, "speed_km_per_s": 5.0, "lifetime_ps": 5.4, "percent_of_heat": 5.3}, {"branch": 7, "at": "q = (0, 0, 1/3)", "equivalent_wavevectors": 2, "frequency_cm-1": 43, "speed_km_per_s": 8.5, "lifetime_ps": 40, "percent_of_heat": 5.0}, {"branch": 12, "at": "q = (1/5, 0, 0)", "equivalent_wavevectors": 6, "frequency_cm-1": 138, "speed_km_per_s": 7.1, "lifetime_ps": 6.6, "percent_of_heat": 3.3}, {"branch": 12, "at": "q = (1/5, 1/5, 0)", "equivalent_wavevectors": 6, "frequency_cm-1": 161, "speed_km_per_s": 6.1, "lifetime_ps": 7.0, "percent_of_heat": 2.6}, {"branch": 8, "at": "q = (1/5, 0, 0)", "equivalent_wavevectors": 6, "frequency_cm-1": 79, "speed_km_per_s": 5.0, "lifetime_ps": 4.5, "percent_of_heat": 2.5}], "heat_capacity_weighted_anharmonic_linewidth_percent_of_frequency": 1.4, "cubic_forces_at_classical_thermal_displacements_percent_of_harmonic": 12, "four_phonon_percent_of_heat_carrying_phonons_scattering": 12, "tunnelling_percent_of_conductivity": 13}, "structure": {"cell": {"a": 5.597, "c": 22.855}, "sites": [["In", "2c", "1/3", "2/3", 0.25], ["Al", "2a", 0, 0, 0], ["Al", "4f", "1/3", "2/3", 0.5247], ["Al", "4f", "1/3", "2/3", 0.6752], ["Al", "12k", 0.1673, 0.3346, 0.1053], ["O", "2d", "1/3", "2/3", 0.75], ["O", "4e", 0, 0, 0.1396], ["O", "4f", "1/3", "2/3", 0.0548], ["O", "12k", 0.157, 0.314, 0.5491], ["O", "12k", 0.4985, 0.997, 0.1436]], "relaxed_in": "r²SCAN", "starting_structure": "a calculated one from the Materials Project"}, "ground_state": {"method": "r²SCAN", "program": "dft", "energy_above_hull_meV_per_atom": 38, "magnetic_order": "none"}, "notes_on_the_results": {"notes": ["The conductivity would be 15% higher without four-phonon scattering, and unchanged in the relaxation-time approximation.", "Our own correction for the longest sound waves, which phono3py's mesh samples poorly, gives 5% of the conductivity.", "Tunnelling isn't calculated again for the mean values without four-phonon scattering, with one isotope of each element and in grains, but is held at 0.89 W/(m K).", "By the fitted force constants, the lowest optical mode at Γ is 38 cm⁻¹, moving the atoms mostly perpendicular to c, with 99% of its kinetic energy on In; and the lowest mode of the waves that double the cell, at A, is 26 cm⁻¹, moving the atoms mostly perpendicular to c, with 37% of its kinetic energy on Al (21% on Al4), 33% on O (12% on O4 and 12% on O5) and 29% on In. Under 40 cm⁻¹ the fit can be off by tens of cm⁻¹, and can hide a weak instability.", "A separate calculation of its harmonic spectrum, by frozen waves, found no imaginary mode at its own wavevectors."]}, "run_times": {"this_property": ["Drawing of randomly displaced supercells: 6 s on 4 vCPUs (AMD EPYC).", "r²SCAN single point, 30 runs: from 23 s (174 atoms, 4 k-points) to 1.8 min (290 atoms, 4 k-points) on 16 vCPUs, summing to 21 min.", "r²SCAN DFPT permittivity and Born charges with their ground state (58 atoms, 16 k-points, further k-points of its own for the field's response): 52 s on 16 vCPUs (AMD EPYC).", "phono3py and FourPhonon, phonon Boltzmann transport with three-phonon scattering and randomly sampled four-phonon processes, after a fit of force constants to given forces (58 atoms, 75 three-phonon q-points): 13 min on 16 vCPUs (AMD EPYC).", "Together these used 9.2 vCPU-hours."]}}